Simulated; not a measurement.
{"formula": "Sc5AuSb2", "space_group": "Pbam", "property": "Mössbauer parameters", "of": {"nucleus": "121Sb"}, "method": {"name": "r²SCAN", "program": "dft", "known_error": "In our tests its isomer shifts missed 16 measured ones by 0.5 mm/s on average, and its quadrupole couplings missed 83 measured ones of various elements, three of them Sb's, by 10% in the median."}, "notes": ["The parameters are for atoms at rest. Velocities are for the γ ray of 37.13 keV. The coupling is eQVzz, for the ground level's tabulated quadrupole moment Q of −543 mb (Stone, IAEA, INDC(NDS)-0833, 2021).", "The hyperfine field rests on the calculated magnetic order, leaves out its orbital and dipolar parts, and isn't given as a value. At Sb in Pd₂MnSb it was 15% too large (Phys. Rev. C 13, OSTI 7362589).", "The isomer shift is against InSb, from the density at the nucleus by a straight line that is fitted to the measured shifts of 16 sites. In our tests that line put InSb itself at +0.47 mm/s, and not at zero. How well it ranks similar crystals hasn't been tested.", "Spin–orbit coupling is left out, which can move the gradients at and beside Au and Sb. In our tests it moved some heavy elements' by next to nothing, and Bi's in Bi₂Se₃ by over half.", "The gradients are those of the magnetic state, whose order, uneven filling of the orbitals or slight distortion can give a site a gradient or an asymmetry that the structure's symmetry forbids.", "The remaining notes are on the crystal's structure and ground state.", "r²SCAN can give a metal moments that are too large, or that the real one lacks, and can choose the wrong order."], "caution": "The crystal's structure or ground state is in some doubt; see the notes after the results.", "structure": {"cell": {"a": 7.352, "b": 11.32, "c": 4.402}, "sites": [["Sc", "2a", 0, 0, 0], ["Sc", "4g", 0.1571, 0.2833, 0], ["Sc", "4h", 0.1913, 0.5668, 0.5], ["Au", "2c", 0, 0.5, 0], ["Sb", "4h", 0.0687, 0.8279, 0.5]], "relaxed_in": "r²SCAN", "starting_structure": "a calculated one from the Alexandria database"}, "values": {"sites": {"Sb": {"isomer_shift_mm_per_s": 1.84, "quadrupole_coupling_mm_per_s": -0.83, "Vzz_1e21_V_per_m2": 1.89, "asymmetry": 0.05, "Vzz_axis": "at 76° to its shortest bond (to Sc)", "contact_hyperfine_field_T": null}}}, "ground_state": {"method": "r²SCAN", "program": "dft", "energy_above_hull_meV_per_atom": 71, "magnetic_order": "ferromagnetic", "kind_of_order_is_decided_in_this_method": false}, "notes_on_the_results": {"notes": ["At Sb the calculation gives a contact hyperfine field of −8.2 T, counted as positive along the crystal's net spin moment.", "By Löwdin's projections, Sb's valence shell holds 1.57 s and 4.12 p electrons, of which the p orbital along the axis of Vzz holds 1.37 electrons, and the two across it 1.38 each on average. These counts move charge from anions to cations, so they compare only between sites with like neighbours, and to about 0.03 electron. In our tests an imbalance of under 0.2 electron followed the gradient poorly. In a few test crystals an s electron was worth about −19 mm/s of shift, and a p electron +1.", "The remaining notes are on the crystal's structure and ground state.", "The magnetic order is undecided, since the lowest states are too close to rank with confidence."]}, "run_times": {"this_property": ["r²SCAN single point with electric field gradients, 2 runs (16 atoms, spin-polarised): 74 s (240 k-points) and 1.7 min (480 k-points) on 16 vCPUs (Intel Xeon).", "r²SCAN single point (16 atoms, 288 k-points, spin-polarised): 2.9 min on 16 vCPUs (Intel Xeon).", "Together these used 93 vCPU-minutes."]}}